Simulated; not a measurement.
{"formula": "SrPtGe", "space_group": "P2_13", "property": "band gap", "method": {"name": "HSE06, without phonons or spin–orbit coupling", "program": "dft", "known_error": "In our tests HSE06 closed several narrow gaps, of up to 0.3 eV, and an optical one of 0.75 eV. A zero can also be false where the real crystal has a lower symmetry."}, "structure": {"cell": {"a": 6.626}, "sites": [["Sr", "4a", 0.1178, 0.1178, 0.1178], ["Pt", "4a", 0.8338, 0.8338, 0.8338], ["Ge", "4a", 0.4158, 0.4158, 0.4158]], "relaxed_in": "r²SCAN", "starting_structure": "a calculated one from the Materials Project"}, "values": {"band_gap_eV": 0.0, "band_gap_with_spin_orbit_eV": null}, "ground_state": {"method": "r²SCAN", "program": "dft", "energy_above_hull_meV_per_atom": 0, "band_gap_eV": 0.0, "band_gap_with_spin_orbit_eV": 0.0, "magnetic_order": "none"}, "notes_on_the_results": {"notes": ["HSE06 with spin–orbit coupling wasn't run, since so plain a metal would have no gap with it either."]}, "run_times": {"this_property": ["HSE06 single point with band energies (12 atoms, 54 k-points, bands at 3 k-points): 98 s on 16 vCPUs (AMD EPYC)."]}}